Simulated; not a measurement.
{"material": "amorphous SiO₂/largely crystalline HfO₂ with an oxide layer of 50% Ac and 50% Ce, at 3.6×10¹⁴ cations/cm²", "family": "thinner and thicker dipole layers between amorphous silica and largely crystalline hafnia", "design": {"dopant": "Ce", "codopant": "Ac", "share": 50, "cations": 4}, "added_cations_1e14_per_cm2": {"Ac": 1.81, "Ce": 1.81}, "method": "Learned potentials made this structure. NEP89 quenched the two films, and PET-MAD relaxed them, and then, with every mass set to 25 u, melted the middle of the stack at 5000 K, held it at 3200 K for 4.5 ps, cooled it to 1400 K in 9 ps and then to 100 K, and relaxed it. r²SCAN at 500 eV (PAW, Γ point, dipole correction) then relaxed it for up to 12 steps, towards 0.12 eV/Å. Atoms tagged 0 stayed where the potentials put them, and those tagged 2 moved as one body. The undoped stacks' and crystalline oxides' values were calculated beforehand in the DFT code, with the same PAW files. A threshold shift is the vacuum step of a blank, which is the same stack with a layer of HfO₂, less this stack's. The blank's layer has as many cations as this one. What HSE06 adds to the blank is taken from a blank with eight. No cell was tested for whether bonds still join the silica to the hafnia.", "check_against_measurements": "At this dose the method failed its check. With La, Al and Y, mean shifts from the blank were 0.165 V off, where predicting no shift gives 0.166, though the three came out in the measured order. From the stack with no layer, which wasn't the check's zero, they were 0.05 V off. The measured values were interpolated or scaled from other doses, and the other elements and quantities are unchecked at this one. No measured shift was compared for Ac. No measured shift was compared for Ce.", "limits": "There is no silicon channel, gate metal or fixed charge, and the layer was put at the interface by hand. The potentials have no explicit long-range electrostatics. PET-MAD's energies favour large dipoles more than r²SCAN's do, so it probably exaggerates differences between layers. The slab's free faces can set its gap. The melt's height is fixed by an assumed volume for each oxide, which the added thickness mostly repeats.", "note": "This is one small glass. Its step scatters from glass to glass by 0.6 to 1.2 V, depending on the layer, so only the mean of many is a prediction. A state's shares are as the DFT code divides it among the atoms, and another division would give other shares.", "zero_of_the_shifts": "The blank only adds HfO₂ to HfO₂, which should shift nothing, yet its vacuum step lies 0.21 ± 0.05 V from that of the stack with no layer, for an unknown cause. So the zero of these shifts is unsure by about that much, and those from the blank were mostly more negative than the measured ones.", "threshold_shift_of_all_cells_V": {"mean": -0.385, "standard_error": 0.079, "cells": 124, "mean_from_the_stack_with_no_layer": -0.179}, "r2SCAN": {"vacuum_step_hafnia_less_silica_eV": -0.186, "slab_gap_eV": 0.353, "highest_filled_state_shares": {"O": 0.95, "Si": 0.0, "Hf": 0.04, "Ce": 0.0, "Ac": 0.0}, "lowest_empty_state_shares": {"O": 0.03, "Si": 0.0, "Hf": 0.0, "Ce": 0.96, "Ac": 0.0}, "threshold_shift_V": -2.13, "largest_force_left_eV_per_angstrom": 0.077, "dopants": {"Ac": {"effective_coordination_number": 4.8, "oxygen_bond_angstrom": 2.487, "share_of_its_oxygens_on_Si": 0.27, "share_of_its_oxygens_on_Hf": 0.73}, "Ce": {"effective_coordination_number": 3.41, "oxygen_bond_angstrom": 2.118, "share_of_its_oxygens_on_Si": 0.57, "share_of_its_oxygens_on_Hf": 0.57}}, "Si_O_Si_bridges": 42, "oxygens_on_one_Si": 12, "O_O_bonds": 0}, "structure_from_the_learned_potentials": {"cell_angstrom": [10.5, 10.5, 28.0], "elements": "O O Si O Si O O O O O Si Si O O O O O O O Si O O Si O O O O O Si O O O O Si O Si O Si O O Si O O O Si O O O Si O Si Si Si Si Si O O O O O O O O O Si Si Si Si O Si O Si Hf O O O Hf Hf O O O O O O Hf Hf O O O O O O O O O O O O O O O Hf Hf O O Hf Hf O O Hf Hf O O O Hf O O Hf Hf Hf O Hf O O O O O Hf O O Hf Hf O Hf O O O O Hf Hf O O Hf Hf O O Ce Ce Ac O O Ac O O O", "tags": "00010011011110000011101100110101000001010110010010111111110011111000000011221221212122212111122122222211211112222122112211212112221121111212111211111111111", "positions_angstrom": [[3.497, 2.172, 6.157], [4.709, 10.22, 8.484], [0.591, 2.062, 8.519], [7.309, 2.476, 9.09], [2.102, 1.363, 6.167], [1.678, 7.81, 5.059], [0.742, 1.894, 10.129], [7.148, 1.179, 12.638], [9.574, 1.588, 8.175], [8.62, 0.634, 10.469], [7.193, 4.002, 9.494], [9.373, 5.233, 11.204], [6.155, 4.149, 10.743], [1.025, 2.388, 5.502], [9.637, 4.157, 6.25], [4.038, 8.484, 5.711], [7.383, 0.137, 8.126], [5.687, 0.768, 6.317], [5.046, 8.341, 10.244], [5.361, 5.432, 11.358], [9.54, 6.695, 10.554], [10.448, 8.305, 8.792], [4.583, 1.02, 9.446], [8.671, 4.388, 9.989], [1.365, 6.654, 7.44], [8.922, 6.267, 7.871], [7.702, 8.046, 9.533], [2.369, 7.813, 9.712], [2.509, 8.99, 5.817], [0.059, 3.596, 14.685], [2.26, 10.498, 5.292], [3.146, 1.25, 10.052], [4.19, 7.248, 8.088], [8.236, 1.189, 8.994], [9.948, 6.637, 5.524], [6.011, 10.142, 7.458], [7.526, 5.428, 5.83], [3.915, 7.35, 9.655], [5.747, 3.474, 6.232], [6.804, 9.274, 11.794], [4.978, 2.168, 6.772], [0.368, 4.741, 11.557], [2.037, 2.019, 12.405], [4.911, 2.234, 8.415], [9.001, 5.64, 6.379], [8.467, 5.021, 12.535], [5.216, 6.1, 6.192], [1.629, 1.094, 7.716], [1.891, 1.135, 11.014], [0.963, 3.523, 7.879], [6.582, 8.082, 10.729], [9.149, 7.333, 9.119], [5.929, 0.133, 12.143], [4.209, 5.029, 14.289], [9.128, 9.922, 14.49], [4.116, 5.94, 10.458], [6.452, 6.639, 11.484], [4.931, 4.786, 12.777], [6.573, 4.87, 8.285], [2.074, 9.091, 7.37], [9.407, 2.346, 12.409], [5.533, 0.846, 10.736], [1.67, 10.174, 11.622], [9.41, 10.229, 12.863], [8.707, 0.926, 12.058], [6.244, 4.941, 6.678], [4.938, 7.596, 6.72], [1.471, 7.997, 8.365], [6.199, 8.6, 6.992], [1.042, 6.544, 5.841], [1.518, 5.007, 5.557], [0.704, 3.779, 6.277], [1.255, 7.889, 16.058], [2.346, 8.253, 17.738], [6.438, 6.582, 21.125], [9.938, 4.059, 20.936], [6.433, 0.809, 18.167], [8.188, 5.467, 21.418], [8.184, 9.346, 22.871], [0.127, 3.382, 17.232], [6.438, 4.058, 20.934], [6.376, 9.257, 17.564], [2.938, 6.582, 21.127], [2.665, 5.999, 16.678], [4.687, 5.468, 21.417], [1.186, 0.219, 21.403], [8.191, 6.907, 22.938], [5.742, 0.868, 16.23], [9.937, 1.339, 21.117], [0.239, 6.171, 15.887], [4.744, 6.464, 14.72], [8.075, 0.207, 19.25], [4.859, 0.218, 19.319], [4.685, 9.347, 22.875], [4.688, 6.906, 22.941], [8.474, 8.02, 19.091], [6.435, 9.31, 20.922], [4.686, 4.093, 22.887], [9.938, 6.584, 21.116], [4.686, 1.651, 22.932], [9.938, 9.313, 20.92], [6.438, 8.057, 22.508], [3.095, 6.397, 18.573], [4.397, 7.964, 19.078], [2.938, 9.308, 20.921], [6.391, 4.351, 18.728], [9.02, 2.428, 16.4], [1.322, 5.853, 19.252], [10.331, 8.41, 17.375], [1.186, 5.467, 21.416], [9.938, 8.055, 22.503], [1.188, 4.093, 22.888], [1.187, 1.651, 22.934], [9.981, 0.804, 17.425], [2.938, 8.056, 22.508], [2.937, 1.334, 21.116], [7.85, 3.752, 15.349], [1.432, 4.528, 15.9], [9.938, 2.8, 22.516], [6.437, 2.8, 22.514], [7.646, 2.594, 17.838], [1.367, 1.532, 17.312], [8.186, 4.093, 22.89], [6.565, 6.203, 17.79], [2.936, 4.058, 20.932], [8.105, 5.024, 19.412], [1.562, 1.216, 15.347], [4.686, 0.218, 21.402], [1.183, 6.906, 22.938], [6.437, 1.334, 21.12], [9.752, 9.695, 18.762], [4.367, 2.295, 16.448], [8.187, 1.651, 22.936], [3.183, 9.69, 18.823], [1.254, 0.048, 19.151], [2.6, 3.184, 16.957], [2.59, 4.65, 14.178], [1.186, 9.346, 22.874], [0.605, 3.34, 12.87], [8.187, 0.221, 21.402], [7.852, 8.999, 14.741], [4.642, 5.255, 19.288], [6.488, 7.855, 18.936], [2.937, 2.8, 22.512], [3.188, 0.62, 17.336], [4.819, 10.349, 13.255], [7.219, 3.587, 13.516], [2.003, 10.33, 13.798], [5.578, 8.721, 15.228], [4.883, 3.712, 15.064], [2.77, 8.759, 14.933], [9.692, 6.09, 18.173], [5.212, 2.696, 18.132], [0.122, 9.241, 14.834], [8.872, 0.93, 15.077]]}, "structure_after_r2SCAN": {"cell_angstrom": [10.5, 10.5, 28.0], "elements": "O O Si O Si O O O O O Si Si O O O O O O O Si O O Si O O O O O Si O O O O Si O Si O Si O O Si O O O Si O O O Si O Si Si Si Si Si O O O O O O O O O Si Si Si Si O Si O Si Hf O O O Hf Hf O O O O O O Hf Hf O O O O O O O O O O O O O O O Hf Hf O O Hf Hf O O Hf Hf O O O Hf O O Hf Hf Hf O Hf O O O O O Hf O O Hf Hf O Hf O O O O Hf Hf O O Hf Hf O O Ce Ce Ac O O Ac O O O", "tags": "00010011011110000011101100110101000001010110010010111111110011111000000011221221212122212111122122222211211112222122112211212112221121111212111211111111111", "positions_angstrom": [[3.497, 2.172, 6.157], [4.709, 10.22, 8.484], [0.591, 2.062, 8.519], [7.318, 2.48, 9.068], [2.102, 1.363, 6.167], [1.678, 7.81, 5.059], [0.758, 1.882, 10.129], [7.22, 1.143, 12.648], [9.574, 1.588, 8.175], [8.63, 0.629, 10.461], [7.21, 3.998, 9.483], [9.381, 5.256, 11.185], [6.165, 4.117, 10.723], [1.025, 2.388, 5.502], [9.637, 4.157, 6.25], [4.038, 8.484, 5.711], [7.383, 0.137, 8.126], [5.687, 0.768, 6.317], [5.058, 8.36, 10.238], [5.479, 5.466, 11.323], [9.49, 6.722, 10.543], [10.448, 8.305, 8.792], [4.6, 1.027, 9.446], [8.684, 4.39, 9.981], [1.365, 6.654, 7.44], [8.922, 6.267, 7.871], [7.722, 8.139, 9.456], [2.378, 7.798, 9.706], [2.509, 8.99, 5.817], [0.434, 3.719, 14.663], [2.26, 10.498, 5.292], [3.186, 1.334, 10.06], [4.19, 7.248, 8.088], [8.236, 1.189, 8.994], [9.948, 6.637, 5.524], [6.011, 10.142, 7.458], [7.526, 5.428, 5.83], [3.931, 7.348, 9.663], [5.747, 3.474, 6.232], [6.816, 9.268, 11.79], [4.978, 2.168, 6.772], [0.385, 4.774, 11.515], [2.067, 2.139, 12.375], [4.911, 2.234, 8.415], [9.001, 5.64, 6.379], [8.498, 5.01, 12.53], [5.216, 6.1, 6.192], [1.629, 1.094, 7.716], [1.94, 1.183, 11.033], [0.963, 3.523, 7.879], [6.617, 8.124, 10.662], [9.141, 7.359, 9.1], [5.988, 0.155, 12.112], [4.658, 5.226, 14.382], [9.555, 9.972, 14.47], [4.175, 5.955, 10.493], [6.602, 6.634, 11.3], [5.235, 4.944, 12.822], [6.573, 4.87, 8.285], [2.074, 9.091, 7.37], [9.368, 2.365, 12.392], [5.597, 0.854, 10.701], [1.832, 10.239, 11.686], [9.556, 10.234, 12.804], [8.765, 0.891, 12.052], [6.244, 4.941, 6.678], [4.938, 7.596, 6.72], [1.471, 7.997, 8.365], [6.199, 8.6, 6.992], [1.042, 6.544, 5.841], [1.518, 5.007, 5.557], [0.704, 3.779, 6.277], [1.779, 8.031, 16.098], [3.027, 8.515, 17.689], [6.988, 6.858, 21.178], [10.488, 4.335, 20.988], [6.993, 1.047, 18.217], [8.738, 5.742, 21.47], [8.733, 9.621, 22.923], [0.605, 3.55, 17.199], [6.988, 4.333, 20.986], [6.922, 9.519, 17.657], [3.487, 6.857, 21.179], [3.017, 6.192, 16.786], [5.237, 5.743, 21.47], [1.736, 0.495, 21.455], [8.741, 7.182, 22.99], [6.253, 1.092, 16.251], [10.487, 1.614, 21.17], [0.679, 6.362, 15.846], [5.292, 6.596, 14.847], [8.627, 0.481, 19.304], [5.398, 0.498, 19.357], [5.235, 9.622, 22.927], [5.237, 7.182, 22.993], [9.023, 8.289, 19.138], [6.984, 9.586, 20.974], [5.236, 4.368, 22.939], [10.488, 6.86, 21.168], [5.235, 1.927, 22.984], [10.488, 9.588, 20.972], [6.988, 8.332, 22.56], [3.62, 6.671, 18.635], [4.952, 8.228, 19.182], [3.487, 9.583, 20.973], [6.91, 4.636, 18.784], [9.552, 2.542, 16.326], [1.871, 6.144, 19.339], [10.975, 8.636, 17.465], [1.736, 5.743, 21.468], [10.488, 8.33, 22.555], [1.738, 4.369, 22.94], [1.737, 1.926, 22.986], [10.468, 0.995, 17.427], [3.487, 8.332, 22.56], [3.486, 1.609, 21.168], [8.239, 3.71, 15.154], [1.848, 4.715, 15.871], [10.487, 3.076, 22.568], [6.987, 3.075, 22.566], [8.197, 2.804, 17.747], [1.862, 1.74, 17.364], [8.736, 4.368, 22.942], [7.077, 6.491, 17.865], [3.485, 4.333, 20.984], [8.626, 5.27, 19.465], [1.984, 1.305, 15.411], [5.235, 0.493, 21.454], [1.732, 7.181, 22.99], [6.987, 1.61, 21.172], [10.29, 9.927, 18.822], [4.868, 2.487, 16.561], [8.737, 1.926, 22.988], [3.738, 9.941, 18.88], [1.792, 0.292, 19.178], [3.076, 3.381, 16.887], [3.07, 4.942, 14.28], [1.736, 9.621, 22.926], [0.548, 3.336, 12.807], [8.737, 0.496, 21.454], [8.318, 9.038, 14.832], [5.167, 5.521, 19.328], [7.031, 8.12, 19.051], [3.487, 3.075, 22.564], [3.722, 0.882, 17.381], [4.882, 10.504, 13.241], [7.284, 3.547, 13.523], [2.454, 10.457, 13.832], [6.05, 8.898, 15.396], [5.367, 3.854, 15.048], [3.231, 8.885, 14.923], [10.233, 6.315, 18.241], [5.766, 2.954, 18.187], [0.576, 9.347, 14.75], [9.367, 1.001, 15.028]]}, "run_times": ["melt and quench of 2 cells with the learned potential PET-MAD, 64 runs (155 atoms): 1,849 to 4,348 s each on 4 vCPUs (AMD EPYC, Intel Xeon).", "r²SCAN relaxation, 128 runs (155 atoms): 403 to 8,822 s each on 16 vCPUs (AMD EPYC, Intel Xeon).", "HSE06 single point, 4 runs (155 atoms): 722 to 1,228 s each on 16 vCPUs (AMD EPYC, Intel Xeon)."]}